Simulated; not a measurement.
{"property": "capture of carriers at a defect's level", "host": "SiGe, ordered as zinc blende (the real alloy is random)", "formula": "SiGe", "space_group": "F-43m", "defect": "Ga on a site of Si next to Ga on a site of Si", "symbol": "Ga_Si–Ga_Si", "level": "(-1/-2)", "series": ["Capture at the levels of Ga_Si–Ga_Si in SiGe, ordered as zinc blende (the real alloy is random)", "Capture at the (-1/-2) level of Ga_Si in SiGe, ordered as zinc blende (the real alloy is random), alone and with a neighbouring defect"], "method": "Every value is calculated by DFT, and not measured, in our plane-wave PAW DFT code. Each is under its method's name: the screened hybrid HSE06; DD-r²SCAN, which is r²SCAN with a share of 1/ε∞ = 0.081 of unscreened exact exchange; the middle-range hybrid HISS; or plain r²SCAN, whose gap is too narrow. The cell has 216 sites, on r²SCAN's lattice, with a shifted 2×2×2 k-mesh and smooth cutoffs centred on 360 eV (HSE06 and HISS) and 390 eV (DD-r²SCAN and r²SCAN). The defect's runs and the band edges take large frozen cores for Ge. Each charge's start came from a search of many sites, shapes and spins in r²SCAN and HSE06, on an earlier build. HSE06 relaxed those starts. To find two states that a downhill path joins, one charge's structure is then given the other charge and relaxed. Each method relaxed both states at those spins, and followed each along the line through the minima, with closed shells kept unpolarised. Lower electronic states were searched for at both minima's structures, and not at the other points. The points take a looser SCF tolerance than the default, which moved a test's energy by under 0.2 meV. Where the carrier leaves its orbital on the defect, the difference of the two curves is extended as a straight line. Levels have Kumagai and Oba's correction (Phys. Rev. B 89, 195205), and count from that method's own band edges. Cross-sections follow Alkauskas, Yan and Van de Walle (Phys. Rev. B 90, 075202), on each method's anharmonic curves. All take HSE06's electron–phonon coupling with the bands within 26 meV of the edge, uncorrected for the cell's charge, and a point charge's Sommerfeld factor at HSE06's harmonic mean mass. That analysis is by our own code. There is no spin–orbit coupling, dispersion term, vibrational entropy or narrowing of the gap by vibrations.", "lab_check": {"result": "This kind missed most of the marks that were set before it was compared with measurements. Only its levels passed. The figures are HSE06's, mostly for Si, Ge and GaN, and no gate oxide or silicon nitride was checked.", "levels": "Passed in HSE06 and DD-r²SCAN, and missed in the other two. 55 of 57 were found, and missed by 0.13 eV on average (10% of the gap), and by up to 0.67. DD-r²SCAN's missed by 0.13, HISS's by 0.18 and r²SCAN's by 0.28. Differences within a host missed by 0.14 eV, which is 90% of their mean size, though those over 0.2 eV had the right sign in 93% of pairs. The only three in oxides (Ga₂O₃ and ZnO) were all about 0.4 eV too shallow (34 to 71% of their depth). HSE06's gaps of GaN and AlN are 8% too narrow, and the other hybrids' 5 to 16% too wide. Oxides' gaps may be further off.", "relaxation_energies": "Missed. 20 were too large by 0.17 eV on average (53% of the measured mean), as an offset and not a factor, and the other hybrids' were larger still. In GaN about 0.07 eV of that comes from how the measured ones are defined. Changes within a host were good to 28%, and those over 0.1 eV had the right sign in 96% of pairs. Ten phonon energies were 37% too low, largely as they leave out the ions beyond the cell.", "light": "Missed. All 16 energies were too low, by 0.45 eV on average (17%; DD-r²SCAN's missed by 12% and HISS's by 11%) and by up to 1.3 in ZnO, though changes over 0.2 eV within a host all had the right sign. Ten widths in GaN were within 11% on average, but their order was unreliable.", "cross_sections": "Missed badly. 30 of 44 got a value. The 16 that release under three times their relaxation energy were off by a median factor of 10, and by up to 10⁵. The other 14 were off by a median factor of about 6,000, and by up to 10¹⁰ or more, nearly all too low, as were all 7 at attractive centres.", "barriers": "Missed. The cross-sections' own had a value for only 11, which missed by 0.02 eV on average, or as much as their size. Of the 16 classical barriers on the curves, 8 were under 0.1 eV, and the rest were 0.12 to 2.3 eV. So a high barrier or a small cross-section here doesn't show that the real capture is slow."}, "known_error": "A random sample, of 69 levels of 25 defects, was repeated in HSE06 in a cell about twice as large, at one k-point. In gaps over 2 eV the levels moved by 0.3% of the gap on average, the relaxation energies by 1.5% of their mean and the barriers by 5% of theirs. In narrower gaps those were 1.3%, 7% and 27%, the last mostly in a few cases. Cross-sections typically moved under twofold, but at worst by over 10⁵ (in Ge). By the later, fuller set of those repeats, about one in nine distances between the minima, and one in seven Huang–Rhys factors, moved by 10% or more. Searching 26 crossings in all coordinates changed their barriers by about 20% of their mean, and lowered 5 by over 0.1 eV. In a small cell, VASP's HSE06 repeated 172 sums of the two relaxation energies to 0.3% of their mean in the wider gaps, and to 0.5% in the narrower. In one more it ended in another electronic state, and was 55% higher. A barrier that rests on an extended curve is rough. Searching 61 defects again, with three times the random moves, found a lower state at 7 of their 183 stable charges (4%).", "definitions": "Q is the mass-weighted distance along the straight line from the higher charge's minimum (x = 0) to the lower's (x = 1). A charge's relaxation energy is its energy at the other's structure above its own minimum. Its phonon energy is from the cell's curvature along Q about that minimum, and its Huang–Rhys factor counts the phonons in its relaxation. A barrier on the curves is the least classical energy at which the two states meet, with the carrier at its band's edge. Tunnelling or a crossing off the line can make a real activation energy far lower, and a repulsive centre's field adds to it. Marcus's is (released − λ)²/4λ, for the mean relaxation energy λ, where the two are within twofold. A capture is inverted if it releases more than the final charge's relaxation energy. Light's energies are vertical ones, between the level and that band's edge. They're given where they lie in the gap and both charges keep the carrier on the defect, and don't show that it glows. A width is at half height, for a Gaussian. It takes one vibration along the line for all those in the cell, and so is narrower than they would give wherever soft and stiff ones both take part. A cross-section is for direct capture by many phonons alone, into one final structure, and is the coefficient over √(3kT/m), with the density-of-states mass. It leaves out capture through excited or hydrogen-like states, other vibrations, Auger capture and light, so a real one can be far larger. The carrier is taken to be in its band, though many oxides trap holes by themselves. A host's atom between the sites, with an empty site beside it, has sometimes just swung aside by about 1 Å, with its bonds whole. A small v is a vacancy.", "notes_with_values_in_HSE06_unless_they_name_another_method": ["Some of these results are doubtful; see the notes after them."], "band_gap_eV": {"HSE06": 1.09, "DD-r²SCAN": 1.1, "HISS": 1.35, "r²SCAN": 0.77}, "level_above_valence_band_eV": {"HSE06": 0.29, "DD-r²SCAN": 0.3, "HISS": 0.37}, "distance_between_the_minima_u½Å": {"HSE06": 1.15, "DD-r²SCAN": 0.82, "HISS": 1.55}, "longest_move_of_an_atom_Å": {"HSE06": 0.05, "DD-r²SCAN": 0.04, "HISS": 0.07}, "states": [{"charge": -1, "net_spin_μB": 1, "structure_in_HSE06": "One Ga lies on a 4-fold site of Si, with 4 Ge at 2.42 to 2.45 Å. One Ga lies on a 4-fold site of Si, with 4 Ge at 2.42 to 2.45 Å. Those two atoms are 3.88 Å apart.", "relaxation_is_a_rough_one_from_an_extended_curve_in": "HISS", "relaxation_energy_eV": {"HSE06": 0.03, "DD-r²SCAN": 0.02, "HISS": 0.08}, "phonon_energy_meV": {"HSE06": 15, "DD-r²SCAN": 17, "HISS": 17}, "Huang_Rhys_factor": {"HSE06": 2.3, "DD-r²SCAN": 1.4, "HISS": 4.9}}, {"charge": -2, "net_spin_μB": 0, "structure_in_HSE06": "One Ga lies on a 4-fold site of Si, with 4 Ge at 2.41 to 2.43 Å. One Ga lies on a 4-fold site of Si, with 4 Ge at 2.41 to 2.43 Å. Those two atoms are 3.92 Å apart.", "relaxation_energy_eV": {"HSE06": 0.06, "DD-r²SCAN": 0.03, "HISS": 0.11}, "phonon_energy_meV": {"HSE06": 19, "DD-r²SCAN": 21, "HISS": 20}, "Huang_Rhys_factor": {"HSE06": 3.0, "DD-r²SCAN": 1.7, "HISS": 5.7}}], "electron_capture": {"reaction": "Ga_Si–Ga_Si(-1) + e⁻ → Ga_Si–Ga_Si(-2)", "centre": "repulsive", "energy_released_eV": {"HSE06": 0.8, "DD-r²SCAN": 0.8, "HISS": 0.98}, "barrier_rests_on_an_extended_curve_in": "HSE06 and DD-r²SCAN", "barrier_on_the_curves_eV": {"HSE06": "1.0 to 1.8, by where the extension begins", "DD-r²SCAN": "1.4 to over 2.5, by where the extension begins", "HISS": 1.04}, "Marcus's_barrier_eV": {"HSE06": "over 2.5", "DD-r²SCAN": "over 2.5", "HISS": 2.01}, "emitted_light_eV": {"HSE06": 0.74, "DD-r²SCAN": 0.76, "HISS": 0.87}, "its_width_at_0_K_eV": {"HSE06": 0.09, "DD-r²SCAN": 0.07, "HISS": 0.12}, "absorbed_light_that_frees_the_carrier_eV": {"HSE06": 0.83, "DD-r²SCAN": 0.82}, "direct_multiphonon_cross_section_at_300_K_cm²": {"HISS": "under 1e-24"}, "in_HSE06": {"coupling_eV_per_u½Å": 0.0017, "coupling_taken_at": "Ga_Si–Ga_Si(-1)", "Sommerfeld_factor_at_300_K": 0.045}}, "hole_capture": {"reaction": "Ga_Si–Ga_Si(-2) + h⁺ → Ga_Si–Ga_Si(-1)", "centre": "attractive", "energy_released_eV": {"HSE06": 0.29, "DD-r²SCAN": 0.3, "HISS": 0.37}, "barrier_rests_on_an_extended_curve_in": "HSE06, DD-r²SCAN and HISS", "barrier_on_the_curves_eV": {"HSE06": 0.74, "DD-r²SCAN": 1.06, "HISS": 0.27}, "Marcus's_barrier_eV": {"HSE06": 0.33, "DD-r²SCAN": 0.62, "HISS": 0.18}, "emitted_light_eV": {"HSE06": 0.26, "DD-r²SCAN": 0.28}, "its_width_at_0_K_eV": {"HSE06": 0.05, "DD-r²SCAN": 0.05}, "absorbed_light_that_frees_the_carrier_eV": {"HSE06": 0.35, "DD-r²SCAN": 0.33, "HISS": 0.48}, "no_cross_section": "No usable electron–phonon coupling was obtained."}, "agreement_between_methods": {"the_level_lies": {"in the gap's lower half": "HSE06, DD-r²SCAN and HISS"}, "the_electron's_capture_is": {"inverted": "HSE06, DD-r²SCAN and HISS"}, "the_hole's_capture_is": {"inverted": "HSE06, DD-r²SCAN and HISS"}, "range_of_λ_among_the_hybrids_as_percent_of_its_mean": 118}, "atoms_in_HSE06": {"orbital_that_takes_the_carrier": "By Löwdin's projections at x = 0.5 and one k-point, which can make like atoms differ, it has 8% on Ge5 (mostly p), 6% on Ge7 (mostly p) and 5% on Ga2 (mostly p), and 31% on the half of the atoms that is furthest from the defect.", "bonds_and_near_distances_that_change_most_Å_from_-1_to_-2": ["Ge5–Ga1 2.451 → 2.410", "Ge5–Ga2 2.451 → 2.410", "Ge7–Ga1 2.454 → 2.419", "Ge6–Ga2 2.454 → 2.419", "Ge7–Si2 2.401 → 2.382", "Ge6–Si1 2.401 → 2.382"], "columns": "atom | place at x = 0, in Å from the defect's middle | move to x = 1, in Å | moments at x = 0 and 1, in μB", "nearest_atoms": ["Ga1 | 1.37 0.00 -1.37 | 0.01 0.05 -0.01 | 0.06 0.00", "Ga2 | -1.37 0.00 1.37 | -0.01 0.05 0.01 | 0.06 0.00", "Ge1 | 0.03 -1.38 2.78 | -0.02 0.01 -0.01 | 0.01 0.00", "Ge2 | -2.78 -1.38 -0.03 | 0.01 0.01 0.02 | 0.01 0.00", "Ge3 | 2.78 -1.38 0.03 | -0.01 0.01 -0.02 | 0.01 0.00", "Ge4 | -0.03 -1.38 -2.78 | 0.02 0.01 0.01 | 0.01 0.00", "Ge5 | 0.00 1.50 0.00 | 0.00 -0.05 0.00 | 0.12 0.00", "Ge6 | -2.77 1.44 2.77 | -0.02 -0.02 0.02 | 0.06 0.00", "Ge7 | 2.77 1.44 -2.77 | 0.02 -0.02 -0.02 | 0.06 0.00", "Si1 | -4.15 0.04 4.15 | -0.02 0.01 0.02 | 0.02 0.00", "Si2 | 4.15 0.04 -4.15 | 0.02 0.01 -0.02 | 0.02 0.00"]}, "curves_in_HSE06": {"columns": "x | Q in u½Å | the cell's energy in eV above its own minimum, of Ga_Si–Ga_Si(-1) | of Ga_Si–Ga_Si(-2). Brackets mark a point that the curve leaves out, as one charge's electrons are changing their state there or before it, and a dash one that wasn't obtained.", "points": ["-7.74 | -8.90 | 2.573 | –", "-5.66 | -6.51 | 1.389 | (2.340)", "-3.80 | -4.37 | 0.615 | (1.263)", "-2.00 | -2.30 | 0.161 | 0.508", "0.00 | 0.00 | 0.000 | 0.058", "0.25 | 0.29 | 0.002 | 0.033", "0.50 | 0.57 | 0.008 | 0.015", "0.75 | 0.86 | 0.019 | 0.004", "1.00 | 1.15 | 0.034 | 0.000", "2.56 | 2.95 | (0.214) | 0.140", "4.23 | 4.86 | – | 0.597", "5.96 | 6.85 | – | 1.389", "7.84 | 9.02 | – | 2.579"]}, "host_crystal": {"primitive_cell_Å": ["2.7734 -2.7734 0.0000", "-2.7734 0.0000 -2.7734", "2.7734 2.7734 0.0000"], "supercell_matrix": [[3, 6, 3], [3, 0, 3], [3, 0, -3]], "nearest_image_Å": 16.6, "means_over_directions_in_HSE06": {"optical_permittivity": 12.37, "static_permittivity": 12.4}, "masses_of_one_band_and_valley_in_HSE06": {"electron": {"density_of_states": 0.33, "harmonic_mean": 0.26}, "hole": {"density_of_states": 0.46, "harmonic_mean": 0.16}}}, "notes_on_the_results": {"notes_with_values_in_HSE06_unless_they_name_another_method": ["In the search for starts this pair at -2 lay above its separated parts at every Fermi level, so there it isn't bound, and would last only while they can't move.", "In HSE06 and DD-r²SCAN the carrier's orbital reaches across much of the cell, so its values may depend on the cell's size.", "In r²SCAN a carrier spread over the cell on relaxing, so there are no values."]}, "run_times": ["HSE06 relaxation and search for lower electronic states in our DFT code, 3 runs (216 atoms): 31 to 42 s each on one H100.", "HSE06 in our DFT code: both charges' relaxations, the points of both curves, and the searches for lower electronic states (216 atoms): 356 s on one H100.", "HSE06 relaxation of the perfect supercell, and band edges in the primitive cell, in our DFT code (216 atoms): 20 s on one H200.", "HSE06 electron–phonon couplings with the band edges in our DFT code (216 atoms): 231 s on one H100.", "DD-r²SCAN in our DFT code: both charges' relaxations, the points of both curves, and the searches for lower electronic states (216 atoms): 466 s on one H100.", "DD-r²SCAN relaxation of the perfect supercell, and band edges in the primitive cell, in our DFT code (216 atoms): 28 s on one H200.", "HISS in our DFT code: both charges' relaxations, the points of both curves, and the searches for lower electronic states (216 atoms): 425 s on one H100.", "HISS relaxation of the perfect supercell, and band edges in the primitive cell, in our DFT code (216 atoms): 24 s on one H200.", "r²SCAN in our DFT code: both charges' relaxations, the points of both curves, and the searches for lower electronic states (216 atoms): 2,609 s on 32 vCPUs (AMD EPYC 9755).", "r²SCAN relaxation of the perfect supercell, and band edges in the primitive cell, in our DFT code (216 atoms): 45 s on 32 vCPUs (AMD EPYC)."]}